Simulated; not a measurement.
{"series": "A molecule parts over two of the surface's atoms (the etchant: HCl; the surface: hydroxylated monoclinic HfO₂(-111), with 2.3 terminal OH, 2.3 bridging OH and 2.3 H₂O per nm²; the atoms to which its halves are drawn: Hf and OH)", "what_changes": "the proton's relay", "about": "These values are gathered from the members' own records, and the series may have further members that aren't given here. A pair of members is compared in the methods that have both. The methods disagree on it if two put it in opposite orders, each by more than any stated margin, and it's otherwise too close to tell if one is within that margin. Signs are counted likewise. A percentage is null where the mean size is within the margin. Agreement between methods doesn't show that they're right.", "quantities": [{"quantity": "the reaction energy, in eV", "methods_and_checks": ["Plane-wave PAW DFT on slabs in the DFT code, with no zero-point terms. A learned potential proposed the structures, r²SCAN+rVV10 converged them, and any other method is a single point on those. This sort of step hasn't been checked against measurements. Where 17 saddles from the same search were set against experiments, mostly for small molecules on silicon and metals, r²SCAN+rVV10's energy from the gas was off by 0.38 eV on average (70% of their mean size), and too low in 16. RPBE has no dispersion term, so can put a state that dispersion binds, as it does a large adsorbed molecule, far too high. The methods' agreement is therefore also counted without it. A relay comes back unchanged, so it can't change this energy. Any differences here only show which forms of the surface and the product each case's search found."], "members": [{"member": "H₂O", "r²SCAN+rVV10": -0.42, "HSE06-D3(BJ)": -0.55, "rev-vdW-DF2": -0.37, "RPBE": -0.46, "ωB97M-V": -0.45}, {"member": "none", "r²SCAN+rVV10": -0.42, "HSE06-D3(BJ)": -0.55, "rev-vdW-DF2": -0.37, "RPBE": -0.47, "ωB97M-V": -0.45}], "agreement": {"margin": 0.03, "all methods but RPBE": {"on_each_member's_sign": {"agree": 2, "disagree": 0}, "on_each_pair's_order": {"agree": 0, "disagree": 0, "too_close_to_tell": 1}}, "all methods": {"on_each_member's_sign": {"agree": 2, "disagree": 0}, "on_each_pair's_order": {"agree": 0, "disagree": 0, "too_close_to_tell": 1}}, "HSE06-D3(BJ) against r²SCAN+rVV10": {"on_each_member's_sign": {"agree": 2, "disagree": 0}, "on_each_pair's_order": {"agree": 0, "disagree": 0, "too_close_to_tell": 1}, "mean_difference": -0.13, "mean_absolute_difference_as_percent_of_the_mean_size": 31.0, "mean_absolute_difference_in_changes_between_members_as_percent_of_their_mean_size": null}, "rev-vdW-DF2 against r²SCAN+rVV10": {"on_each_member's_sign": {"agree": 2, "disagree": 0}, "on_each_pair's_order": {"agree": 0, "disagree": 0, "too_close_to_tell": 1}, "mean_difference": 0.05, "mean_absolute_difference_as_percent_of_the_mean_size": 11.9, "mean_absolute_difference_in_changes_between_members_as_percent_of_their_mean_size": null}, "ωB97M-V against r²SCAN+rVV10": {"on_each_member's_sign": {"agree": 2, "disagree": 0}, "on_each_pair's_order": {"agree": 0, "disagree": 0, "too_close_to_tell": 1}, "mean_difference": -0.03, "mean_absolute_difference_as_percent_of_the_mean_size": 7.1, "mean_absolute_difference_in_changes_between_members_as_percent_of_their_mean_size": null}, "RPBE against r²SCAN+rVV10": {"on_each_member's_sign": {"agree": 2, "disagree": 0}, "on_each_pair's_order": {"agree": 0, "disagree": 0, "too_close_to_tell": 1}, "mean_difference": -0.045, "mean_absolute_difference_as_percent_of_the_mean_size": 10.7, "mean_absolute_difference_in_changes_between_members_as_percent_of_their_mean_size": null}}}]}